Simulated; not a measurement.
{"formula": "FeRh5Ir2", "space_group": "I4/mmm", "property": "orbital make-up of the electronic states", "method": {"name": "r²SCAN, with Löwdin's projections of the states", "program": "our DFT code", "known_error": "In our tests on 61 crystals, our DFT code and VASP agreed within 0.05 eV on a centre and 1 point on a share nine times in ten, but another choice of orbitals often changes a share by 10 to 60% of itself, and typically moves a centre by 0.1 eV, or by 0.3 for an early metal's d and 0.7 for a metal's p."}, "notes": ["Our DFT code projects the states on free atoms' orbitals, made orthogonal by Löwdin's method, and our own script averages over energy, so counts and shares are approximate.", "A shell's centre is the mean energy of the middle 80% of its filled states, over all its element's atoms, and its marks are the means around their 10% and 90% points. Its count includes its share of the bonds, so a formally empty shell has one too.", "Energies are from the Fermi level, and states are counted down to −12 eV. A shell may have gaps between its marks, so its centre is a mean and needn't be a level. Weight in a distant band can pull a mark far out, and the centre too.", "Densities of states are of both spins, and are converged to about 5%, except beside narrow peaks and in dips. Those at the Fermi level are averaged over about 0.1 eV, so beside a steep edge they take in its tail.", "The rest of the states lies in shells that aren't named, such as most elements' outer s, or in no orbital, as between the atoms. Most metals' empty p shells aren't projected on, so their neighbours' counts and shares take in part of that weight.", "These states are calculated without spin–orbit coupling, which would split Ir 5d.", "The remaining notes are on the crystal's structure and ground state.", "r²SCAN puts the magnetic metals Cr, Fe and Co too low in energy beside many of their compounds, so one that has been made can seem unstable, most of all where that element is among its competing phases.", "A non-collinear magnetic order, of which none was calculated, may be lower.", "r²SCAN can give a metal moments that are too large, or that the real one lacks, and can choose the wrong order."], "caution": "The crystal's structure or ground state is in some doubt; see the notes after the results.", "structure": {"cell": {"a": 3.798, "c": 15.24}, "sites": [["Fe", "2a", 0, 0, 0], ["Rh", "2b", 0, 0, 0.5], ["Rh", "8g", 0, 0.5, 0.1253], ["Ir", "4e", 0, 0, 0.2508]], "relaxed_in": "r²SCAN", "starting_structure": "a calculated one from the Alexandria database"}, "values": {"filled_shells": {"Fe 3d": {"electrons_per_atom": 6.4, "centre_eV": -3.63, "lower_mark_eV": -5.3, "upper_mark_eV": -1.0}, "Rh 4d": {"electrons_per_atom": 8.2, "centre_eV": -3.07, "lower_mark_eV": -5.7, "upper_mark_eV": -0.7}, "Ir 5d": {"electrons_per_atom": 7.8, "centre_eV": -3.79, "lower_mark_eV": -6.3, "upper_mark_eV": -0.8}}, "states_at_the_fermi_level_per_eV_per_atom": 0.91, "mean_states_per_eV_per_atom_in_ranges_from_the_fermi_level": {"−1.5 to 0 eV": 1.2, "−0.3 to 0 eV": 1.0, "0 to 0.3 eV": 0.95, "0 to 1.5 eV": 1.11}, "shares_at_the_fermi_level_percent": {"Rh 4d": 56, "Ir 5d": 29, "Fe 3d": 8, "the rest": 7}, "states_at_the_fermi_level_per_eV_per_atom_of_its_element": {"Fe 3d": 0.55, "Rh 4d": 0.82, "Ir 5d": 1.07}}, "ground_state": {"method": "r²SCAN", "program": "our DFT code", "energy_above_hull_meV_per_atom": 30, "magnetic_order": "antiferromagnetic", "kind_of_order_is_decided_in_this_method": false}, "notes_on_the_results": {"notes": ["Within 1.5 eV of the Fermi level the density of states, per eV and atom and averaged over about 0.1 eV, is highest (1.45) at −1.40 eV. Within 1.5 eV of the Fermi level it is lowest (0.69) at the upper end of that range.", "The remaining notes are on the crystal's structure and ground state.", "The magnetic order is undecided, since the lowest states are too close to rank with confidence."]}, "run_times": {"this_property": ["Our DFT code, r²SCAN single point with density of states (16 atoms, 500 k-points, 2,916-point k-mesh for the density of states, spin-polarised): 2.9 min on 16 vCPUs (AMD EPYC)."]}}